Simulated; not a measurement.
{"formula": "V3Ir", "space_group": "Pm-3n", "property": "sound speeds, the Debye temperature, and rough estimates of the thermal conductivity", "method": {"name": "Christoffel's equation for sound, starting from the crystal as relaxed in AM05", "program": "VASP 6.6.1", "run_in": "AM05", "by_quantity": ["Debye temperature, longitudinal speed of sound, transverse speed of sound: AM05, from the elastic constants"], "in_general": "The elastic constants, from strained cells in the ground state's own method, give the speeds and the Debye temperature. Cahill's model gives the conductivity of a glass, and Slack's formula a rough one for the crystal, with no scattering calculated and the anharmonicity guessed from Poisson's ratio. In our test on 51 measured crystals, with r²SCAN's elastic constants, Slack's was typically off by a factor of 2.6, either way. The ground state's own program gives the stresses. Our own scripts fit the elastic constants to them, and apply the published formulas."}, "values": {"longitudinal_sound_speed_of_a_polycrystal_in_km/s": 6.34, "shear_sound_speed_of_a_polycrystal_in_km/s": 3.5, "Debye_mean_of_the_sound_speeds_in_km/s": 3.88, "highest_sound_speed_in_any_direction_in_km/s": 6.69, "lowest_sound_speed_in_any_direction_in_km/s": 3.22, "acoustic_impedance_of_a_polycrystal_in_MRayl": 69.0, "Debye_temperature_from_the_elastic_constants_in_K": 489, "least_lattice_thermal_conductivity_at_300_K_by_Cahill's_model_in_W/(m_K)": 1.12, "lattice_thermal_conductivity_at_300_K_by_Slack's_formula_in_W/(m_K)": null}, "structure": {"cell": {"a": 4.723}, "sites": [["V", "6c", 0.25, 0, 0.5], ["Ir", "2a", 0, 0, 0]], "relaxed_in": "AM05", "starting_structure": "a measured one from the Crystallography Open Database"}, "notes_on_the_results": {"notes": ["Sound, from the elastic constants by VASP's AM05: in a polycrystal 6.34 km/s lengthwise and 3.50 in shear, from a bulk modulus of 260 GPa, a shear modulus of 133 GPa and a density of 10.88 g/cm³. Its acoustic impedance is 69.0 MRayl.", "The three waves' speeds in km/s are 6.69, 3.22 and 3.22 along a. Over all directions they range from 3.22 to 6.69.", "Debye temperature: 489 K, from a mean speed of 3.88 km/s, which is over the single crystal's directions and weights the slowest waves most.", "Cahill's model gives 1.12 W/(m K) at 300 K for the conductivity that its lattice would have as a glass, which is roughly the least that it could have.", "In AM05 it is a metal, whose electrons carry and scatter heat, so Slack's estimate is left out."]}, "run_times": {"this_calculation": ["The learned potential PET-OMat, finite-difference Hessian to precondition DFT's relaxation, 2 runs (8 atoms): 11 to 13 s each on 4 vCPUs (AMD EPYC).", "VASP, AM05 relaxation in a fixed cell for the elastic constants, 2 runs (8 atoms, 14×14×14 k-mesh, 3 steps): 12 to 20 min each on 16 vCPUs.", "Together these used 8.6 vCPU-hours."]}}